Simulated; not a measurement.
{"formula": "SrAu4Si", "space_group": "Cmcm", "property": "electric field gradients and quadrupole couplings", "method": {"name": "r²SCAN", "program": "dft", "known_error": "These runs use's own PAW data, which differ from the ground state's."}, "notes": ["The gradients are for atoms at rest. Vzz is the tensor's principal value of largest size. A coupling is the size of eQVzz/h, for the isotope's tabulated quadrupole moment Q (Stone, IAEA, INDC(NDS)-0833, 2021). A site's number counts its element's sites in the structure's order.", "Spin–orbit coupling is left out, which can move the gradients at and beside Au. In our tests it moved some heavy elements' by next to nothing, and Bi's in Bi₂Se₃ by over half."], "caution": "Some of these results are doubtful; see the notes after them.", "structure": {"cell": {"a": 4.508, "b": 20.169, "c": 5.689}, "sites": [["Sr", "4c", 0, 0.3787, 0.25], ["Au", "4a", 0, 0, 0], ["Au", "4c", 0, 0.5549, 0.25], ["Au", "8f", 0, 0.2078, 0.5027], ["Si", "4c", 0, 0.1086, 0.25]], "relaxed_in": "r²SCAN", "starting_structure": "a calculated one from the Alexandria database"}, "values": {"sites": {"Sr": {"Vzz_1e21_V_per_m2": -0.77, "asymmetry": 0.44, "isotope": "87Sr", "quadrupole_coupling_size_MHz": 5.66, "highest_NQR_line_MHz": 0.928}, "Au1": {"Vzz_1e21_V_per_m2": 17.6, "asymmetry": 0.68, "Vzz_axis": "at 63° to its shortest bond (to Si)", "isotope": "197Au", "quadrupole_coupling_size_MHz": 233, "highest_NQR_line_MHz": 125}, "Au2": {"Vzz_1e21_V_per_m2": -26.5, "asymmetry": 0.23, "Vzz_axis": "along a", "isotope": "197Au", "quadrupole_coupling_size_MHz": 350, "highest_NQR_line_MHz": 177}, "Au3": {"Vzz_1e21_V_per_m2": -14.9, "asymmetry": 0.65, "Vzz_axis": "at 27° to its shortest bond (to Si)", "isotope": "197Au", "quadrupole_coupling_size_MHz": 197, "highest_NQR_line_MHz": 105}, "Si": {"Vzz_1e21_V_per_m2": 0.41, "asymmetry": 0.67}}}, "ground_state": {"method": "r²SCAN", "program": "dft", "energy_above_hull_meV_per_atom": 61, "magnetic_order": "none"}, "notes_on_the_results": {"notes": ["By Löwdin's projections in the DFT code, Au1's d orbitals hold 9.68 electrons, and dxy + dx²−y² − (dxz + dyz)/2 − dz² is −0.02, with z along the axis of Vzz; Au2's d orbitals hold 9.64 electrons, and dxy + dx²−y² − (dxz + dyz)/2 − dz² is +0.10, with z along the axis of Vzz; Au3's d orbitals hold 9.69 electrons, and dxy + dx²−y² − (dxz + dyz)/2 − dz² is +0.06, with z along the axis of Vzz. These counts move charge from anions to cations, so they compare only between sites with like neighbours, and to about 0.03 electron. A positive imbalance makes Vzz more positive, but uneven p orbitals, which aren't counted, often outweigh it.", "The gradient at Au1, Au2 and Au3 is less sure than the known error says. Those of linear gold(I) were 11 to 38% too small, and those of square-planar gold(III) up to 1.9 mm/s off, most of all where the measured one is near zero.", "At Sr and Si, a coarser mesh of k-points may change the gradient by up to a quarter, or by 0.04 × 10²¹ V/m² where it is small."]}, "run_times": {"this_property": ["r²SCAN single point with electric field gradients (12 atoms, 900 k-points): 71 s on 4 vCPUs (Intel Xeon).", "r²SCAN single point with electric field gradients on a coarser k-mesh as a check (12 atoms, 336 k-points): 53 s on 4 vCPUs (Intel Xeon).", "r²SCAN single point (12 atoms, 336 k-points): 43 s on 4 vCPUs (AMD EPYC).", "Together these used 11 vCPU-minutes."]}}